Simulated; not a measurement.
{"formula": "CaCuZn6", "space_group": "P4/mmm", "property": "plasma frequency and Fermi velocity", "method": {"name": "r²SCAN", "program": "The DFT code and BoltzTraP2 26.3.1", "known_error": "In our tests on 28 metals, its plasma frequencies missed the measured ones by 13% in the median and were mostly too high, most of all in the magnets Fe and FeSn, at 1.7 and 2.6 times the measured."}, "notes": ["BoltzTraP2 interpolated the bands from 918 irreducible k-points. The sums over the Fermi surface are at 300 K, without spin–orbit coupling. The plasma frequency is Drude's, unscreened. All electrons are taken to have one mean free path λ, which isn't calculated. Correlations that make electrons heavier are left out."], "values": {"plasma_frequency_eV": 6.88, "rms_fermi_velocity_1e5_m_per_s": 8.91, "resistivity_times_mean_free_path_1e-16_ohm_m2": 9.76, "lowest_plasma_frequency_eV": 5.97, "highest_plasma_frequency_eV": 7.29, "resistivity_times_mean_free_path_along_best_axis_1e-16_ohm_m2": 8.6, "resistivity_times_mean_free_path_along_worst_axis_1e-16_ohm_m2": 13.4}, "structure": {"cell": {"a": 4.124, "c": 8.126}, "sites": [["Ca", "1a", 0, 0, 0], ["Cu", "1b", 0, 0, 0.5], ["Zn", "2h", 0.5, 0.5, 0.151], ["Zn", "4i", 0, 0.5, 0.3352]], "relaxed_in": "r²SCAN", "starting_structure": "a calculated one from the Alexandria database"}, "ground_state": {"method": "r²SCAN", "program": "dft", "energy_above_hull_meV_per_atom": 107, "magnetic_order": "none"}, "notes_on_the_results": {"notes": ["The plasma frequency is 7.29 eV in the ab plane and 5.97 along c, with a root mean square of 6.88. On their own k-mesh, these sums have 0.39 states per eV and atom at the Fermi level.", "The resistivity times λ is 8.60 × 10⁻¹⁶ Ω m² in the ab plane and 13.4 along c, with a harmonic mean of 9.76."]}, "run_times": {"this_property": ["r²SCAN single point with band energies, 2 runs (8 atoms, 300 k-points): 22 s (bands at 65 k-points) and 23 s (bands at 147 k-points) on 4 vCPUs (Intel Xeon).", "r²SCAN single point with band energies, 5 runs (8 atoms, 300 k-points): from 7 s (bands at 320 k-points) to 20 s (bands at 918 k-points) on 16 vCPUs, summing to 56 s.", "BoltzTraP2, band interpolation and Boltzmann transport, 4 runs (8 atoms, 8 bands): from 18 s (354 irreducible k-points) to 29 s (918 irreducible k-points) on 4 vCPUs (AMD EPYC), summing to 89 s.", "Together these used 24 vCPU-minutes."]}}